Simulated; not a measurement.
{"formula": "Zr6SnBi", "space_group": "Pm-3", "property": "optical response and colour of a metal", "method": {"name": "r²SCAN", "program": "dft", "known_error": "In our tests on 21 metals, its reflectance near 633 nm missed the measured one by 4 percentage points in the median, but by 19 to 28 in copper, TiN and AuAl₂, and in an earlier test by 38 in VN."}, "notes": ["The spectrum is that of independent particles, without local fields or spin–orbit coupling. The free electrons' damping isn't calculated, but taken as 0.1 eV. The transitions between bands are smeared by 0.1 eV, and their lifetimes, which would smooth peaks and dips, are left out.", "A reflectance is a flat surface's at normal incidence, and the colour is that of its mirror reflection in daylight. They and ε are means over polarisations. The film is free-standing and has that mean ε, and the sunlight is AM1.5G. The sphere is far smaller than the wavelength, and a value for a range is a mean over photon energy. The dip is the lowest clear local minimum from 390 to 750 nm, and its place is only rough.", "These are the figures of the magnetic order that is given, and can change much with that order. The plasma energy and colour can be far off if the moments are false.", "The lowest plasmon is taken as the first energy at which ε₁ rises through zero with an ε₂ under 2, or under 5 if that zero is sharp. The strongest peak of energy loss can lie far higher. Over 8 eV ε₁ often grazes zero, so the plasmon can be many eV wide, and another zero could have counted. Its energy hasn't been tested against measurement."], "caution": "The crystal's structure or ground state is in some doubt; see the notes after the results.", "structure": {"cell": {"a": 5.664}, "sites": [["Zr", "6f", 0.2469, 0, 0.5], ["Sn", "1a", 0, 0, 0], ["Bi", "1b", 0.5, 0.5, 0.5]], "relaxed_in": "r²SCAN", "starting_structure": "a calculated one from the Alexandria database"}, "values": {"unscreened_plasma_energy_of_free_electrons_eV": 3.73, "lowest_plasmon_eV": 17.03, "interband_onset_eV": null, "reflectance_percent": {"450 nm": 45, "550 nm": 56, "633 nm": 57, "650 nm": 57}, "permittivity_at_633_nm": {"ε1": -3.6, "ε2": 20}, "dip_in_reflectance": {"wavelength_nm": 480, "reflectance_percent": 43}, "interband_ε2": {"0.5 eV": 82, "0.75 eV": 55, "1 eV": 33, "1.25 eV": 29, "1.5 eV": 21, "2 eV": 19, "3 eV": 14, "5 eV": 10}, "plasmonic_quality_−ε1/ε2_at_633_nm": 0.18, "colour_CIELAB": {"L*": 78, "a*": 3, "b*": 9, "C*": 10}, "sunlight_absorbed_by_an_opaque_piece_percent": 40, "daylight_through_a_10_nm_film_percent": 29, "absorption_of_a_small_sphere_in_water_um2_per_um3": {"400 to 700 nm": 17, "700 to 1350 nm": 5.5}, "mean_interband_ε2_from_800_to_2500_nm": 40}, "ground_state": {"method": "r²SCAN", "program": "dft", "energy_above_hull_meV_per_atom": 41, "magnetic_order": "ferromagnetic", "kind_of_order_is_decided_in_this_method": false}, "notes_on_the_results": {"notes": ["The mean ε₁ first rises through zero at 2.44 eV, but with an ε₂ of 11 that is too damped to count as a plasmon. The lowest zero that is sharp, or has little loss, is the plasmon at 17.03 eV.", "Up to 8 eV, the mean ε₂ of the transitions between bands has a local peak of 14 at 3.0 eV. It is already over 1 at 0.3 eV, the lowest energy that is looked at, so no onset is given. A clear window, in which it stays under 1 just above the plasmon, is looked for only where the plasmon lies under 5 eV.", "Between 0.5 and 5 eV, a small sphere of it in water absorbs with its most prominent peak at 2.36 eV, where its cross-section for each volume is 22 μm² per μm³ and ε is −2.0 + 11i. By 5 eV that cross-section has risen further, to 49. The sphere's plasmon needs ε₁ near −3.5 and a small ε₂.", "The remaining notes are on the crystal's structure and ground state.", "The magnetic order is undecided, since the lowest states are too close to rank with confidence. DFT often gives a metal weak moments that the real one lacks, so this one's may not be real."]}, "run_times": {"this_property": ["r²SCAN single point with independent-particle optics (8 atoms, 432 k-points, 135 bands, k·p interpolation between the k-points, spin-polarised): 2.7 min on 4 vCPUs (Intel Xeon)."]}}